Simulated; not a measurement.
{"formula": "LaTi2Al20", "space_group": "Fd-3m", "property": "the elastic constants, and the bulk, shear and Young's moduli, in HSE06", "method": {"name": "small strains in HSE06, starting from the crystal as relaxed in HSE06", "program": "dft", "run_in": "HSE06", "as_run": ["The DFT code strained the relaxed crystal in HSE06. Its stresses are corrected for a coarse k-mesh by runs of r²SCAN. r²SCAN has next to no gap there, so a second coarse mesh checks that correction."], "in_general": "The crystal is relaxed in HSE06, with D3 dispersion if its ground state is in HSE06+D3 or has layers, chains or molecules, and strained slightly along each independent direction, in its magnetic order. Each cell's atoms are relaxed on a coarse k-mesh, and r²SCAN's change of stress on a fine one corrects for that, except in magnetic, correlated or nearly gapless insulators. The moduli are Hill's means at 0 K. The DFT code relaxes the crystal and each strained cell's atoms, and gives the stresses. Our own scripts combine them and fit the constants.", "caveats": ["Those differ slightly, which adds to the error of any difference between the runs, and can by itself fail a check."]}, "values": {"bulk_modulus_in_HSE06_in_GPa": 91, "shear_modulus_in_HSE06_in_GPa": 68, "Young's_modulus_in_HSE06_in_GPa": 163}, "structure": {"origin_choice": 2, "cell": {"a": 14.688}, "sites": [["La", "8a", 0.125, 0.125, 0.125], ["Ti", "16d", 0.5, 0.5, 0.5], ["Al", "16c", 0, 0, 0], ["Al", "48f", 0.4877, 0.125, 0.125], ["Al", "96g", 0.0591, 0.0591, 0.3255]], "relaxed_in": "HSE06", "starting_structure": "a measured one from the Crystallography Open Database"}, "notes_on_the_results": {"notes": ["The DFT code strained the relaxed crystal in HSE06. Its stresses are corrected for a coarse k-mesh by runs of r²SCAN. r²SCAN has next to no gap there, so a second coarse mesh checks that correction.", "Elastic constants in GPa (atoms relaxed under strains of about 2%): C₁₁ = 171, C₁₂ = 50.2, C₄₄ = 73.6.", "A polycrystal, by Hill's mean: bulk modulus 90.6 GPa, shear modulus 68.1 GPa, Young's modulus 163 GPa, Poisson's ratio 0.20.", "With 16 k-points on the coarse mesh in place of 8, the bulk and shear moduli are 90.4 and 65.4 GPa, and single strains' stiffnesses move by up to 7%.", "Held at HSE06's lattice and not its own, and with its atoms relaxed, r²SCAN gives a bulk modulus of 89.8 GPa and a shear modulus of 66.6 GPa."], "on_the_method": {"caveats": ["With 16 k-points on the coarse mesh in place of 8, the bulk and shear moduli are 90.4 and 65.4 GPa, and single strains' stiffnesses move by up to 7%."]}}, "run_times": {"this_calculation": ["r²SCAN relaxation in a fixed cell for the elastic constants, 3 runs (46 atoms, 6×6×6 k-mesh): from 28 s (3 steps) to 5.0 min (5 steps) on 16 vCPUs, summing to 10 min.", "HSE06 relaxation in a fixed cell for the elastic constants, 2 runs (46 atoms, 2×2×2 k-mesh, 5 steps): 7.4 to 7.8 min each on 16 vCPUs (AMD EPYC).", "r²SCAN single point for the elastic constants, 4 runs (46 atoms): from 21 s (2×2×2 k-mesh) to 25 s (16 k-points) on 4 vCPUs (Intel Xeon), summing to 92 s.", "r²SCAN single point for the elastic constants, 2 runs (46 atoms, 6×6×6 k-mesh): 19 to 27 s each on 16 vCPUs (AMD EPYC).", "HSE06 single point for the elastic constants, 2 runs (46 atoms, 16 k-points): 3.0 to 3.4 min each on 32 vCPUs.", "Together these used 10 vCPU-hours."]}}